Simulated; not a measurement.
{"formula": "RhF3", "space_group": "R-3c", "property": "point defect", "of": {"defect": "F vacancy"}, "method": {"name": "HSE06 supercell at one k-point, with the atoms held where r²SCAN left them after a search in PBEsol, and corrected for its size", "program": "VASP 6.6.1, with our DFT code for the band gap and the permittivities, and pydefect 0.10.1 for the correction", "known_error": "Seven anion vacancies' levels were 0.5 eV from measured ones on average."}, "notes": ["Charges from +1 to −1 were calculated, in a supercell of 64 atoms whose images lie 9.8 Å apart. There, at one mean-value k-point, away from Γ, VASP relaxed eight defect structures with PBEsol, and then, with r²SCAN, the best at each charge that the defect held. A relaxation stops, often at its first step in the second functional, once it is predicted to gain under 4 meV more in the first or 8 meV in the second, and that gain is counted. One that runs out of steps may have up to 50 meV left. The size correction (after Kumagai and Oba) uses a static permittivity of 6.4 to 7.3 by axis.", "In such a compound of Rh, HSE06's gap may be too wide as well as too narrow, and the levels' depths err with it.", "The remaining notes are on the crystal's structure and ground state.", "In our tests on compounds of Rh, Ir, Pd, Pt or Au with oxygen or a halogen, the gap in r²SCAN was typically 30 to 50% narrower than HSE06's, which may itself be too wide."], "caution": "Some of these results are doubtful; see the notes after them.", "values": {"host_band_gap_eV": 3.15, "stable_charges": [1, 0, -1], "transition_levels": [{"charges": "+1/0", "above_valence_band_eV": 0.89, "below_conduction_band_eV": 2.25}, {"charges": "0/-1", "above_valence_band_eV": 2.11, "below_conduction_band_eV": 1.04}]}, "structure": {"cell": {"a": 4.884, "c": 13.603}, "sites": [["Rh", "6b", 0, 0, 0], ["F", "18e", 0.3344, 0, 0.25]], "relaxed_in": "r²SCAN", "starting_structure": "a measured one from the Crystallography Open Database"}, "ground_state": {"method": "r²SCAN", "program": "our DFT code", "energy_above_hull_meV_per_atom": 0, "magnetic_order": "none"}, "notes_on_the_results": {"notes": ["VASP then ran HSE06 on three of the defect's structures and on the perfect cell, with the atoms held. Those are the states that were stable in r²SCAN or might become so, and the hybrid hasn't tested any other charge. The valence-band top is the perfect cell's highest level, moved by r²SCAN's step from its k-point to the true top, and the gap of 3.1 eV is HSE06's by our DFT code.", "As the Fermi level rises through the gap, the defect's charge goes from +1 to 0, then −1. (+1/0) lies 0.89 eV above the valence-band top and 2.25 eV below the conduction-band bottom. (0/−1) lies 2.11 eV above the valence-band top and 1.04 eV below the conduction-band bottom.", "Counting from the valence-band top, the study from r²SCAN's energies, in the same gap, has (+1/0) at 1.02 eV; (0/−1) at 1.95 eV.", "At a charge of +1, its 2 nearest Rh (at first 1.98 Å away) move about 0.05 Å outwards. At a charge of 0, with one unpaired electron and 87% of the atoms' spin on two Rh, its 2 nearest Rh (at first 1.98 Å away) move about 0.1 Å inwards. At a charge of −1, its 2 nearest Rh (at first 1.98 Å away) move about 0.3 Å inwards.", "At a charge of +1, HSE06 leaves a force of 1.0 eV/Å, net of any in the perfect cell, on an atom, so that state might gain up to some tenths of an eV by relaxing."]}, "run_times": {"this_property": ["Our DFT code, r²SCAN single point (8 atoms, 100 k-points): 7 s on 4 vCPUs (AMD EPYC).", "Our DFT code, HSE06 single point with band energies (8 atoms, 196 k-points, bands at 3 k-points): 42 s on 16 vCPUs (AMD EPYC).", "Our DFT code, r²SCAN single point with band energies (8 atoms, 6×6×6 k-mesh, bands at 4 k-points): 7 s on 4 vCPUs (AMD EPYC).", "Our DFT code, r²SCAN DFPT Γ-point phonons, permittivity and Born charges with their ground state (8 atoms, 196 k-points, further k-points of its own for the field's response): 19 s on 16 vCPUs (AMD EPYC).", "pydefect, finite-size charge corrections, 8 runs: 2 s each on 4 vCPUs, summing to 16 s.", "Its runs, timed or not, include those on the perfect crystal, and the semilocal search for the defect's structures."]}}